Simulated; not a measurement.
{"formula": "CrH2F2", "space_group": "C2/m", "property": "magnetic ordering temperature, exchange couplings and magnons", "method": {"name": "r²SCAN+U+rVV10 (U = 1 eV on Cr) fit to collinear orders' energies, with a classical Monte Carlo", "program": "The DFT code and UppASD 6.0.2", "known_error": "On oxides and fluorides with a U it was mostly too low, and came within a quarter of the measured ordering temperature for 7 of 9 in our first test but only 1 of 11 in a second, where it gave 0.1 to 2 times the measured one, and it was far too high for a ferromagnetic iodide."}, "notes": ["These values belong to the calculated collinear order, which may well not be the real one, and another order would have others.", "The couplings are from the energies of collinear orders, with the relaxed crystal held. 20 runs were made, in cells of up to 20 atoms. The k-meshes have 36 to 80 points.", "The model leaves out anisotropy, which can hold a collinear order against a small gain.", "The Curie–Weiss temperature is much rougher than an ordering temperature, and can have the wrong sign where couplings compete.", "A coupling's neighbours are the number of such pairs that an atom of its first site has, on average.", "With the same couplings, quantum spins S would have mean-field and Curie–Weiss temperatures (S + 1)/S times as large as these classical ones.", "With a U the couplings and magnons may still be too strong. Classical spins order too low, which can hide that in the temperature.", "The remaining notes are on the crystal's structure and ground state.", "In our tests on five chlorides and bromides, the gap in r²SCAN with a U was up to 1.5 eV too narrow. We have tested no fluoride, whose gap may be several eV too narrow.", "r²SCAN+U+rVV10 can choose the wrong magnetic order, or give one to a crystal that really has none."], "caution": "Some of these results are doubtful; see the notes after them.", "structure": {"cell": {"a": 6.566, "b": 3.036, "c": 6.07, "beta": 99.43}, "sites": [["Cr", "2a", 0, 0, 0], ["H", "4i", 0.0574, 0, 0.5149], ["F", "4i", 0.3366, 0, 0.8499]], "relaxed_in": "r²SCAN+U+rVV10 (U = 1 eV on Cr)", "starting_structure": "a calculated one from the Alexandria database"}, "values": {"neel_temperature_K": null, "mean_field_temperature_K": null, "curie_weiss_temperature_K": 9.7, "model_keeps_the_order": false, "magnon_bandwidth_meV": null, "mean_spins_with_what_they_induce_μB": {"Cr": 4.0}, "chief_couplings": [{"pair": "Cr–Cr", "distance_Å": 3.04, "neighbours": 2, "spins": "opposed", "J_meV": -3.61}, {"pair": "Cr–Cr", "distance_Å": 3.62, "neighbours": 4, "spins": "half opposed", "J_meV": 2.53}, {"pair": "Cr–Cr", "distance_Å": 6.07, "neighbours": 2, "spins": "opposed", "J_meV": -0.22}, {"pair": "Cr–Cr", "distance_Å": 6.07, "neighbours": 2, "spins": "parallel", "J_meV": -0.02}, {"pair": "Cr–Cr", "distance_Å": 6.57, "neighbours": 2, "spins": "parallel", "J_meV": 0.04}]}, "ground_state": {"method": "r²SCAN+U+rVV10", "program": "dft", "energy_above_hull_meV_per_atom": 78, "magnetic_order": "antiferromagnetic"}, "notes_on_the_results": {"notes": ["They are fitted to E = −Σ J e·e over pairs of unit vectors, so a positive J favours parallel spins. There are 7 couplings, out to 6.6 Å, which take in those of longer bonds. Of the couplings, 2 are too small to tell from none, and taken as none. The model lacks a coupling between spins two steps apart along a row of neighbours, at 7.2 Å. The fit misses the energies by 0.01 meV per spin, where those energies span 13 meV per spin.", "All of one atom's couplings add up to: Cr +7.69 meV. In such a sum each counts as positive where it favours this order. In the model, parallel spins lie 2.6 meV per spin above this order, with the structure held.", "Cooled in UppASD, the model ends in a spiral or canted state, 0.90 meV per spin below this order. That gain is 18.9% of the cooled state's energy. In that state the Cr–Cr pairs at 3.62 Å that are opposed in this order have a mean cosine of +0.35, and the Cr–Cr pairs at 3.62 Å that are parallel in this order have a mean cosine of +0.36.", "In a classical Monte Carlo (UppASD) the cooled state orders at 15 K, against 37 K in mean field. Since that state isn't the collinear order that was calculated, neither of its temperatures is given as a value.", "The remaining notes are on the crystal's structure and ground state.", "The lowest calculated mixture of competing phases rests on the fitted energy of Cr, with which that metal's compounds are usually off by 0.1 eV for each of its atoms, and seldom by over 0.3. Alloys and other metal-rich compounds of Cr are left out in r²SCAN+U+rVV10, and one of them might lower the mixture."]}, "run_times": {"this_property": ["r²SCAN+U+rVV10 single point, 12 runs (20 atoms, spin-polarised): from 4 s (48 k-points) to 15 s (40 k-points) on 16 vCPUs, summing to 92 s.", "r²SCAN+U+rVV10 single point, 8 runs (10 atoms, spin-polarised): from 5 s (80 k-points) to 15 s (72 k-points) on 4 vCPUs, summing to 92 s.", "UppASD, classical Heisenberg Monte Carlo temperature scan with the model's ground state (4 spins and 24 couplings per cell, supercells of some thousands of spins): 29 s on 16 vCPUs (AMD EPYC).", "Together these used 38 vCPU-minutes."]}}